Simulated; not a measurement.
{"formula": "Zr3Ga", "space_group": "Pm-3n", "property": "optical response and colour of a metal", "method": {"name": "r²SCAN", "program": "dft", "known_error": "In our tests on 21 metals, its reflectance near 633 nm missed the measured one by 4 percentage points in the median, but by 19 to 28 in copper, TiN and AuAl₂, and in an earlier test by 38 in VN."}, "notes": ["The spectrum is that of independent particles, without local fields or spin–orbit coupling. The free electrons' damping isn't calculated, but taken as 0.1 eV. The transitions between bands are smeared by 0.1 eV, and their lifetimes, which would smooth peaks and dips, are left out.", "A reflectance is a flat surface's at normal incidence, and the colour is that of its mirror reflection in daylight. They and ε are means over polarisations. The film is free-standing and has that mean ε, and the sunlight is AM1.5G. The sphere is far smaller than the wavelength, and a value for a range is a mean over photon energy.", "These are the figures of the magnetic order that is given, and can change much with that order. The plasma energy and colour can be far off if the moments are false.", "The lowest plasmon is taken as the first energy at which ε₁ rises through zero with an ε₂ under 2, or under 5 if that zero is sharp. The strongest peak of energy loss can lie far higher. Over 8 eV ε₁ often grazes zero, so the plasmon can be many eV wide, and another zero could have counted. Its energy hasn't been tested against measurement."], "caution": "The crystal's structure or ground state is in some doubt; see the notes after the results.", "structure": {"cell": {"a": 5.5}, "sites": [["Zr", "6c", 0.25, 0, 0.5], ["Ga", "2a", 0, 0, 0]], "relaxed_in": "r²SCAN", "starting_structure": "a calculated one from the Alexandria database"}, "values": {"unscreened_plasma_energy_of_free_electrons_eV": 3.72, "lowest_plasmon_eV": 16.17, "interband_onset_eV": null, "reflectance_percent": {"450 nm": 61, "550 nm": 60, "633 nm": 61, "650 nm": 61}, "permittivity_at_633_nm": {"ε1": -6.0, "ε2": 23}, "interband_ε2": {"0.5 eV": 113, "0.75 eV": 78, "1 eV": 45, "1.25 eV": 44, "1.5 eV": 31, "2 eV": 23, "3 eV": 12, "5 eV": 7.2}, "plasmonic_quality_−ε1/ε2_at_633_nm": 0.26, "colour_CIELAB": {"L*": 82, "a*": 3, "b*": 0, "C*": 3}, "sunlight_absorbed_by_an_opaque_piece_percent": 34, "daylight_through_a_10_nm_film_percent": 21, "absorption_of_a_small_sphere_in_water_um2_per_um3": {"400 to 700 nm": 15, "700 to 1350 nm": 4.0}, "mean_interband_ε2_from_800_to_2500_nm": 60}, "ground_state": {"method": "r²SCAN", "program": "dft", "energy_above_hull_meV_per_atom": 73, "magnetic_order": "ferromagnetic", "kind_of_order_is_decided_in_this_method": false}, "notes_on_the_results": {"notes": ["The mean ε₁ first rises through zero at 5.00 eV, but with an ε₂ of 7.2 that is too damped to count as a plasmon. The lowest zero that is sharp, or has little loss, is the plasmon at 16.17 eV.", "Up to 8 eV, the mean ε₂ of the transitions between bands has a local peak of 8.9 at 6.5 eV. It is already over 1 at 0.3 eV, the lowest energy that is looked at, so no onset is given. A clear window, in which it stays under 1 just above the plasmon, is looked for only where the plasmon lies under 5 eV.", "The absorption of a small sphere of it in water has no strong, clear peak between 0.5 and 5 eV, but rises to 60 μm² per μm³ by 5 eV. The sphere's plasmon needs ε₁ near −3.5 and a small ε₂.", "The remaining notes are on the crystal's structure and ground state.", "Another structure of this formula, one from the Materials Project in space group Pm-3m, lies 26 meV per atom below the crystal.", "The magnetic order is undecided, since a rougher run with opposed spins, which are slight within the atomic spheres, ended near or below parallel spins and wasn't followed up. DFT often gives a metal weak moments that the real one lacks, so this one's may not be real."]}, "run_times": {"this_property": ["r²SCAN single point with independent-particle optics (8 atoms, 9×9×9 k-mesh, 130 bands, k·p interpolation between the k-points, spin-polarised): 2.0 min on 4 vCPUs (AMD EPYC)."]}}